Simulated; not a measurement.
{"formula": "LaSbS2Br2", "space_group": "P2_1/c", "property": "relaxed structure and ground state", "method": {"name": "vdW-DF-cx", "program": "VASP 6.6.1", "in_general": "The crystal is relaxed with density functional theory in VASP, a plane-wave PAW code, using vdW-DF-cx, a nonlocal van der Waals functional, with spin. DFT starts from a learned potential's guess (PET-MAD or PET-OMat) where that lies near the starting structure, and from the starting structure too where the guess goes far. A few collinear magnetic orders are tried wherever a moment survives, and the relaxation keeps the starting symmetry unless such an order lowers it. All this is at 0 K, for perfectly ordered crystals, without zero-point energy, spin–orbit coupling or a Hubbard U. VASP gives the energies, forces and stresses, and our own optimiser moves the atoms and the cell, with the stress corrected for the finite cutoff."}, "structure": {"cell": {"a": 8.746, "b": 9.143, "c": 16.926, "beta": 104.57}, "sites": [["La", "4e", 0.1111, 0.125, 0.2341], ["La", "4e", 0.3776, 0.6156, 0.257], ["Sb", "4e", 0.2281, 0.6541, 0.9469], ["Sb", "4e", 0.2358, 0.0497, 0.9621], ["S", "4e", 0.0272, 0.65, 0.4503], ["S", "4e", 0.1609, 0.6757, 0.799], ["S", "4e", 0.1648, 0.0775, 0.8133], ["S", "4e", 0.4284, 0.6477, 0.4475], ["Br", "4e", 0.0506, 0.6069, 0.1238], ["Br", "4e", 0.3368, 0.5752, 0.6548], ["Br", "4e", 0.3418, 0.1863, 0.6638], ["Br", "4e", 0.4217, 0.1126, 0.3706]], "relaxed_in": "vdW-DF-cx", "starting_structure": "a measured one from the Crystallography Open Database", "before_relaxation": {"space_group": "P2_1/c", "cell": {"a": 8.785, "b": 9.236, "c": 17.372, "beta": 104.09}, "sites": [["La", "4e", 0.1139, 0.1351, 0.2366], ["La", "4e", 0.3776, 0.6301, 0.2555], ["Sb", "4e", 0.2269, 0.6602, 0.946], ["Sb", "4e", 0.2304, 0.0446, 0.9536], ["S", "4e", 0.027, 0.6493, 0.4481], ["S", "4e", 0.1606, 0.666, 0.804], ["S", "4e", 0.1632, 0.0655, 0.8117], ["S", "4e", 0.4266, 0.6484, 0.448], ["Br", "4e", 0.0549, 0.6247, 0.1274], ["Br", "4e", 0.3385, 0.5607, 0.6593], ["Br", "4e", 0.3421, 0.1756, 0.6652], ["Br", "4e", 0.4224, 0.1276, 0.3679]]}}, "values": {"volume_Å3_per_atom": 27.29, "density_g_per_cm3": 4.91, "formation_energy_eV_per_atom": -1.372, "band_gap_eV": 2.06, "least_direct_gap_eV": 2.08, "magnetic_order": "none"}, "measured": ["Measured at an unlisted temperature: a = 8.785 Å, b = 9.236 Å, c = 17.372 Å and β = 104.09° (Gout et al., Journal of Solid State Chemistry 158, 218, 2001; COD 1526152). The relaxed volume is 4.2% smaller. In the measured cell, the relaxed fractional coordinates put every atom within 0.18 Å of its measured place."], "notes_on_the_results": {"notes": ["Relaxed LaSbS₂Br₂: space group P2_1/c, 48 atoms in the primitive cell, 27.29 Å³ per atom, 4.91 g/cm³", "Neighbours: La1 has 5 S at 2.94 to 3.06 Å and 4 Br (2 at 3.09, 1 at 3.11 and 1 at 3.22 Å). La2 has 3 S (1 at 2.89, 1 at 2.90 and 1 at 3.16 Å) and 6 Br at 3.07 to 3.29 Å. Sb1 has 3 S (1 at 2.43 and 2 at 2.52 Å) and 2 Br at 3.40 and 3.41 Å [SbS₃ trigonal pyramid; 2 more Br at 3.73 to 3.78 Å]. Sb2 has 5 S (3 at 2.45 to 2.55 and 2 at 3.08 to 3.17 Å) and 1 Br at 3.36 Å [SbS₃ trigonal pyramid; 3 more Br at 3.98 to 4.09 Å]. S1 has 3 Sb (1 at 2.52, 1 at 2.55 and 1 at 3.17 Å, the nearest two 91° apart) and 1 La at 3.06 Å. S2 and S3 have 1 Sb at 2.43 to 2.45 Å and 3 La at 2.89 to 3.02 Å. S4 has 3 Sb (2 at 2.52 and 1 at 3.08 Å, the nearest two 92° apart) and 1 La at 3.16 Å. Br1 and Br4 have 2 La at 3.09 to 3.17 Å and 1 Sb at 3.40 to 3.41 Å. Br2 has 3 La (1 at 3.10, 1 at 3.22 and 1 at 3.29 Å) and 1 Sb at 3.36 Å. Br3 has 3 La (1 at 3.07, 1 at 3.11 and 1 at 3.16 Å). The shortest Sb–Sb distance is 3.63 Å.", "Formation energy: −1.372 eV per atom, from double hcp La (space group P6_3/mmc), rhombohedral Sb (space group R-3m), orthorhombic S₈ (space group Fddd) and solid Br₂ (space group Cmce).", "Magnetism: no moments survive from a start with parallel spins.", "Band gap (vdW-DF-cx): 2.06 eV, indirect, from a point near k = (0.44, 0.17, 0.28) to a point near k = (0.3, 0, −0.57). At their nearest, the two edges' k-points lie 0.16 Å⁻¹ apart. The least direct gap is 2.08 eV, at a point near k = (0.39, 0, −0.61). Here k is in the reciprocal axes of the conventional cell."]}, "run_times": {"this_calculation": ["The learned potential PET-MAD, first guess at the structure, which DFT may not use (48 atoms): 16 s on 4 vCPUs (AMD EPYC).", "VASP, vdW-DF-cx single point (48 atoms, 4 k-points, spin-polarised, light settings): 15 min on 32 vCPUs (Intel Xeon).", "The learned potential PET-OMat, finite-difference Hessian to precondition DFT's relaxation, 2 runs (48 atoms): 14 to 25 s each on 4 vCPUs.", "VASP, vdW-DF-cx relaxation, 2 runs (48 atoms): 84 min (24 k-points, 4 steps) and 2.1 h (4 k-points, 9 steps) on 32 vCPUs.", "VASP, vdW-DF-cx single point with band energies (48 atoms, 12 k-points, bands at 90 k-points): 3.5 h on 32 vCPUs (AMD EPYC).", "Together these used 233 vCPU-hours."]}}